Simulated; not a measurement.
{"formula": "YNi5Ge3", "space_group": "Pnma", "property": "orbital make-up of the electronic states", "method": {"name": "r²SCAN, with Löwdin's projections of the states", "program": "our DFT code", "known_error": "In our tests on 61 crystals, our DFT code and VASP agreed within 0.05 eV on a centre and 1 point on a share nine times in ten, but another choice of orbitals often changes a share by 10 to 60% of itself, and typically moves a centre by 0.1 eV, or by 0.3 for an early metal's d and 0.7 for a metal's p."}, "notes": ["Our DFT code projects the states on free atoms' orbitals, made orthogonal by Löwdin's method, and our own script averages over energy, so counts and shares are approximate.", "A shell's centre is the mean energy of the middle 80% of its filled states, over all its element's atoms, and its marks are the means around their 10% and 90% points. Its count includes its share of the bonds, so a formally empty shell has one too.", "Energies are from the Fermi level, and states are counted down to −12 eV, or −17 for Y 4d, Ge 4s and Ge 4p. A shell may have gaps between its marks, so its centre is a mean and needn't be a level. Weight in a distant band can pull a mark far out, and the centre too.", "Densities of states are of both spins, and are converged to about 5%, except beside narrow peaks and in dips. Those at the Fermi level are averaged over about 0.1 eV, so beside a steep edge they take in its tail.", "The rest of the states lies in shells that aren't named, such as most elements' outer s, or in no orbital, as between the atoms. Most metals' empty p shells aren't projected on, so their neighbours' counts and shares take in part of that weight.", "The d shell of Y is wide enough to take in part of the neighbours' states, so its weight in the filled states and at the Fermi level can be too high."], "values": {"filled_shells": {"Y 4d": {"electrons_per_atom": 2.3, "centre_eV": -3.06, "lower_mark_eV": -8.4, "upper_mark_eV": -0.4}, "Ni 3d": {"electrons_per_atom": 8.9, "centre_eV": -2.12, "lower_mark_eV": -3.8, "upper_mark_eV": -0.9}, "Ge 4s": {"electrons_per_atom": 1.4, "centre_eV": -9.63, "lower_mark_eV": -11.2, "upper_mark_eV": -5.1}, "Ge 4p": {"electrons_per_atom": 3.1, "centre_eV": -4.02, "lower_mark_eV": -6.2, "upper_mark_eV": -1.3}}, "states_at_the_fermi_level_per_eV_per_atom": 0.45, "mean_states_per_eV_per_atom_in_ranges_from_the_fermi_level": {"−1.5 to 0 eV": 1.08, "−0.3 to 0 eV": 0.53, "0 to 0.3 eV": 0.51, "0 to 1.5 eV": 0.4}, "shares_at_the_fermi_level_percent": {"Ni 3d": 58, "Ge 4p": 22, "Y 4d": 13, "Ge 4s": 2, "the rest": 6}, "states_at_the_fermi_level_per_eV_per_atom_of_its_element": {"Y 4d": 0.52, "Ni 3d": 0.48, "Ge 4s": 0.021, "Ge 4p": 0.3}}, "structure": {"cell": {"a": 18.941, "b": 3.833, "c": 6.782}, "sites": [["Y", "4c", 0.1449, 0.25, 0.1213], ["Ni", "4c", 0.0134, 0.25, 0.3837], ["Ni", "4c", 0.1124, 0.25, 0.6433], ["Ni", "4c", 0.2922, 0.25, 0.9269], ["Ni", "4c", 0.3002, 0.25, 0.311], ["Ni", "4c", 0.4955, 0.25, 0.6346], ["Ge", "4c", 0.2364, 0.25, 0.618], ["Ge", "4c", 0.4136, 0.25, 0.9103], ["Ge", "4c", 0.4251, 0.25, 0.3506]], "relaxed_in": "r²SCAN", "starting_structure": "a calculated one from the Materials Project"}, "ground_state": {"method": "r²SCAN", "program": "our DFT code", "energy_above_hull_meV_per_atom": 0, "magnetic_order": "none"}, "notes_on_the_results": {"notes": ["Within 1.5 eV of the Fermi level the density of states, per eV and atom and averaged over about 0.1 eV, is highest (3.01) at the lower end of that range. Within 1.5 eV of the Fermi level it is lowest (0.23) at +1.40 eV."]}, "run_times": {"this_property": ["Our DFT code, r²SCAN single point with density of states (36 atoms, 162 k-points, 680-point k-mesh for the density of states): 5.3 min on 16 vCPUs (AMD EPYC)."]}}